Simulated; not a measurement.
{"series": "Core levels after a step on bare Pt(111): WCl₅ loses one Cl after another, the first as it arrives from the gas", "what_changes": "the number of ligands already lost", "about": "These values are gathered from the members' own records, and the series may have further members that aren't given here. A pair of members is compared in the methods that have both. The methods disagree on it if two put it in opposite orders, each by more than any stated margin, and it's otherwise too close to tell if one is within that margin. Signs are counted likewise. A percentage is null where the mean size is within the margin. Agreement between methods doesn't show that they're right.", "quantities": [{"quantity": "W 4f7/2 binding energy from the Fermi level, in eV", "methods_and_checks": ["Plane-wave PAW DFT in VASP 6.6.1, as the difference of total energies with and without a core hole, corrected on a surface for the hole's periodic images. Each functional takes the same structure, which r²SCAN+rVV10 in our DFT code relaxed, mostly from a learned potential's proposal. Each element's binding energies are tied to one measured line, so the functionals' agreement on their size shows little, and it's their changes between members that test them. The runs have a frozen core, and on our test molecules r²SCAN's 2p shifts of Al, Si, P and S were on average 6 to 7% larger than all-electron PySCF's, by up to 0.6 eV, and some metals' were off by as large a share or more. A small shift whose initial- and final-state parts nearly cancel can be off by a larger one. A member with unlike atoms of an element gives the sort that its note names. Unless the quantity names an element, that atom can be of another element from one member to the next, as the one that binds comes first. Outside metals each face has its own zero, its vacuum level, so a change of binding energy between faces includes that of their potentials, and spectra wouldn't show it as it stands. Members can differ in their site and coverage, and their own records have the known errors."], "members": [{"member": "0", "note": "4f7/2 of W in Cl4W, bonded to 4 Cl, and to 3 Pt of the surface; its own record has a doubt; its sort is unchecked against measurements", "r²SCAN": 33.05, "RPBE": 32.93, "PBEsol": 32.91}, {"member": "1", "note": "4f7/2 of W in Cl3W, bonded to 3 Cl, and to 3 Pt of the surface; its own record has a doubt; its sort is unchecked against measurements", "r²SCAN": 33.14, "RPBE": 33.0, "PBEsol": 32.98}], "agreement": {"margin": 0.1, "all methods": {"on_each_member's_sign": {"agree": 2, "disagree": 0}, "on_each_pair's_order": {"agree": 0, "disagree": 0, "too_close_to_tell": 1}}, "RPBE against r²SCAN": {"on_each_member's_sign": {"agree": 2, "disagree": 0}, "on_each_pair's_order": {"agree": 0, "disagree": 0, "too_close_to_tell": 1}, "mean_difference": -0.13, "mean_absolute_difference_as_percent_of_the_mean_size": 0.4, "mean_absolute_difference_in_changes_between_members_as_percent_of_their_mean_size": null}, "PBEsol against r²SCAN": {"on_each_member's_sign": {"agree": 2, "disagree": 0}, "on_each_pair's_order": {"agree": 0, "disagree": 0, "too_close_to_tell": 1}, "mean_difference": -0.15, "mean_absolute_difference_as_percent_of_the_mean_size": 0.5, "mean_absolute_difference_in_changes_between_members_as_percent_of_their_mean_size": null}}}, {"quantity": "Cl 2p3/2 binding energy from the Fermi level, in eV", "methods_and_checks": ["Plane-wave PAW DFT in VASP 6.6.1, as the difference of total energies with and without a core hole, corrected on a surface for the hole's periodic images. Each functional takes the same structure, which r²SCAN+rVV10 in our DFT code relaxed, mostly from a learned potential's proposal. Each element's binding energies are tied to one measured line, so the functionals' agreement on their size shows little, and it's their changes between members that test them. The runs have a frozen core, and on our test molecules r²SCAN's 2p shifts of Al, Si, P and S were on average 6 to 7% larger than all-electron PySCF's, by up to 0.6 eV, and some metals' were off by as large a share or more. A small shift whose initial- and final-state parts nearly cancel can be off by a larger one. A member with unlike atoms of an element gives the sort that its note names. Unless the quantity names an element, that atom can be of another element from one member to the next, as the one that binds comes first. Outside metals each face has its own zero, its vacuum level, so a change of binding energy between faces includes that of their potentials, and spectra wouldn't show it as it stands. Members can differ in their site and coverage, and their own records have the known errors."], "members": [{"member": "0", "note": "2p3/2 of Cl, bonded to 3 Pt of the surface; its own record has a doubt; its sort is unchecked against measurements", "r²SCAN": 198.4, "RPBE": 198.5, "PBEsol": 198.56}, {"member": "1", "note": "2p3/2 of Cl, bonded to 3 Pt of the surface; its own record has a doubt; its sort is unchecked against measurements", "r²SCAN": 198.3, "RPBE": 198.4, "PBEsol": 198.45}], "agreement": {"margin": 0.1, "all methods": {"on_each_member's_sign": {"agree": 2, "disagree": 0}, "on_each_pair's_order": {"agree": 0, "disagree": 0, "too_close_to_tell": 1}}, "RPBE against r²SCAN": {"on_each_member's_sign": {"agree": 2, "disagree": 0}, "on_each_pair's_order": {"agree": 0, "disagree": 0, "too_close_to_tell": 1}, "mean_difference": 0.1, "mean_absolute_difference_as_percent_of_the_mean_size": 0.1, "mean_absolute_difference_in_changes_between_members_as_percent_of_their_mean_size": null}, "PBEsol against r²SCAN": {"on_each_member's_sign": {"agree": 2, "disagree": 0}, "on_each_pair's_order": {"agree": 0, "disagree": 0, "too_close_to_tell": 1}, "mean_difference": 0.155, "mean_absolute_difference_as_percent_of_the_mean_size": 0.1, "mean_absolute_difference_in_changes_between_members_as_percent_of_their_mean_size": null}}}, {"quantity": "shift from the substrate's own line, of a surface atom that the species has changed, in eV", "methods_and_checks": ["Plane-wave PAW DFT in VASP 6.6.1, as the difference of total energies with and without a core hole, corrected on a surface for the hole's periodic images. Each functional takes the same structure, which r²SCAN+rVV10 in our DFT code relaxed, mostly from a learned potential's proposal. Each element's binding energies are tied to one measured line, so the functionals' agreement on their size shows little, and it's their changes between members that test them. The runs have a frozen core, and on our test molecules r²SCAN's 2p shifts of Al, Si, P and S were on average 6 to 7% larger than all-electron PySCF's, by up to 0.6 eV, and some metals' were off by as large a share or more. A small shift whose initial- and final-state parts nearly cancel can be off by a larger one. A member with unlike atoms of an element gives the sort that its note names. Unless the quantity names an element, that atom can be of another element from one member to the next, as the one that binds comes first. Outside metals each face has its own zero, its vacuum level, so a change of binding energy between faces includes that of their potentials, and spectra wouldn't show it as it stands. Members can differ in their site and coverage, and their own records have the known errors."], "members": [{"member": "0", "note": "4f7/2 of surface Pt bonded to 9 Pt, and to Cl of the species; its own record has a doubt; its sort is unchecked against measurements", "r²SCAN": -0.11, "RPBE": -0.14, "PBEsol": -0.14}, {"member": "1", "note": "4f7/2 of surface Pt bonded to 9 Pt, and to Cl of the species; its own record has a doubt; its sort is unchecked against measurements", "r²SCAN": -0.12, "RPBE": -0.14, "PBEsol": -0.14}], "agreement": {"margin": 0.1, "all methods": {"on_each_member's_sign": {"agree": 2, "disagree": 0}, "on_each_pair's_order": {"agree": 0, "disagree": 0, "too_close_to_tell": 1}}, "RPBE against r²SCAN": {"on_each_member's_sign": {"agree": 2, "disagree": 0}, "on_each_pair's_order": {"agree": 0, "disagree": 0, "too_close_to_tell": 1}, "mean_difference": -0.025, "mean_absolute_difference_as_percent_of_the_mean_size": 21.7, "mean_absolute_difference_in_changes_between_members_as_percent_of_their_mean_size": null}, "PBEsol against r²SCAN": {"on_each_member's_sign": {"agree": 2, "disagree": 0}, "on_each_pair's_order": {"agree": 0, "disagree": 0, "too_close_to_tell": 1}, "mean_difference": -0.025, "mean_absolute_difference_as_percent_of_the_mean_size": 21.7, "mean_absolute_difference_in_changes_between_members_as_percent_of_their_mean_size": null}}}]}